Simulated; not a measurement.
{"formula": "SrCuScS3", "space_group": "C2/m", "property": "orbital make-up of the electronic states", "method": {"name": "r²SCAN, with Löwdin's projections of the states", "program": "our DFT code", "known_error": "In our tests on 61 crystals, our DFT code and VASP agreed within 0.05 eV on a centre and 1 point on a share nine times in ten, but another choice of orbitals often changes a share by 10 to 60% of itself, and typically moves a centre by 0.1 eV, or by 0.3 for an early metal's d and 0.7 for a metal's p."}, "notes": ["Our DFT code projects the states on free atoms' orbitals, made orthogonal by Löwdin's method, and our own script averages over energy, so counts and shares are approximate.", "A shell's centre is the mean energy of the middle 80% of its filled states, over all its element's atoms, and its marks are the means around their 10% and 90% points. Its count includes its share of the bonds, so a formally empty shell has one too.", "Energies are from the valence-band top, and states are counted down to −12 eV, or −17 for Sc 3d and S 3p. A shell may have gaps between its marks, so its centre is a mean and needn't be a level. Weight in a distant band can pull a mark far out, and the centre too.", "The shares of the highest filled and the lowest empty state are means over any states that are degenerate with them. Those within 0.3 eV can differ, since a flatter band nearby can outweigh that state.", "The rest of the states lies in shells that aren't named, such as most elements' outer s, or in no orbital, as between the atoms. Most metals' empty p shells aren't projected on, so their neighbours' counts and shares take in part of that weight.", "The empty d shell of Sr is projected on for the shares, and not for the counts.", "The d shells of Sr and Sc are wide enough to take in part of the neighbours' states, so their weight in the filled states can be too high.", "The remaining notes are on the crystal's structure and ground state.", "r²SCAN puts Cu's and Ag's filled d levels too high, so such a compound's gap is typically 0.6 to 1.1 eV too narrow, and can close."], "caution": "The crystal's structure or ground state is in some doubt; see the notes after the results.", "values": {"filled_shells": {"Cu 3d": {"electrons_per_atom": 9.8, "centre_eV": -1.77, "lower_mark_eV": -3.5, "upper_mark_eV": -0.8}, "Sc 3d": {"electrons_per_atom": 1.6, "centre_eV": null, "lower_mark_eV": null, "upper_mark_eV": -1.5}, "S 3p": {"electrons_per_atom": 5.1, "centre_eV": -3.35, "lower_mark_eV": -4.9, "upper_mark_eV": -1.3}}, "shares_within_0.3_eV_of_the_valence_band_top_percent": {"Cu 3d": 51, "S 3p": 41, "Sc 3d": 5, "Sr 4d": 1, "the rest": 3}, "shares_within_0.3_eV_of_the_conduction_band_bottom_percent": {"Sc 3d": 63, "Sr 4d": 24, "S 3p": 5, "Cu 3d": 1, "the rest": 7}, "shares_of_the_highest_filled_state_percent": {"Cu 3d": 49, "S 3p": 45, "Sc 3d": 4, "Sr 4d": 1, "the rest": 1}, "shares_of_the_lowest_empty_state_percent": {"Sc 3d": 61, "Sr 4d": 29, "S 3p": 2, "Cu 3d": 1, "the rest": 7}}, "structure": {"cell": {"a": 16.734, "b": 3.816, "c": 7.843, "beta": 102.3}, "sites": [["Sr", "4i", 0.1329, 0, 0.5725], ["Cu", "4i", 0.4662, 0, 0.7929], ["Sc", "4i", 0.1637, 0, 0.0808], ["S", "2a", 0, 0, 0], ["S", "2d", 0, 0.5, 0.5], ["S", "4i", 0.3236, 0, 0.1337], ["S", "4i", 0.3258, 0, 0.6938]], "relaxed_in": "r²SCAN", "starting_structure": "a calculated one from the Open Quantum Materials Database"}, "ground_state": {"method": "r²SCAN", "program": "our DFT code", "energy_above_hull_meV_per_atom": 90, "magnetic_order": "none"}, "notes_on_the_results": {"notes": ["Part of Sc 3d lies far down, among the s bands, which pull its lower mark down to −9.9 eV, and can pull its centre too, which comes out at −3.73 eV, so neither is given as a value.", "The remaining notes are on the crystal's structure and ground state.", "The crystal lies 90 meV per atom above another structure of this formula, one from Alexandria in space group Cmcm."]}, "run_times": {"this_property": ["Our DFT code, r²SCAN single point with density of states, 2 runs (12 atoms, 256 k-points, 1,800-point k-mesh for the density of states): 80 to 82 s each on 16 vCPUs (Intel Xeon).", "Of these, the runs added for the analysis of the shells (methods run: r²SCAN) used 22 vCPU-minutes.", "Of these, the runs added for the analysis of the band edges (methods run: r²SCAN) used 21 vCPU-minutes.", "A calculation may also rest on runs that weren't added for it."]}}